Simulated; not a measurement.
{"formula": "Ca3AgAu2", "space_group": "P4/mmm", "property": "relaxed structure and formation energy", "method": {"name": "r²SCAN", "program": "dft", "known_error": "On alloys and other crystals with few anions or none in our tests, it missed measured formation enthalpies by 0.05 eV per atom and volumes by 1.5% on average. Its competing phases and elements may have used any of our builds. Put on one zero, their energies agreed within 0.13 meV per atom in nine of ten, but about one magnetic run in fifty ended in another state."}, "notes": ["A learned potential took the relaxation's first steps, and DFT finished it. No distortion of lower symmetry was looked for, except any that an order of spins or orbitals brings, so the crystal may be unstable against one.", "The values with spin–orbit coupling rest on a further run, with no atom moved. All the others leave it out.", "The hull is built from a list of measured and predicted phases of these elements, in the same method. Most of those were relaxed by a learned potential and then loosely by DFT, which in a few left the potential's cell as it was.", "In our tests the cohesive energies of 22 transition metals missed by 0.4 eV per atom on average, and a compound carries its elements' errors in proportion.", "The states at the Fermi level are averaged over about 0.1 eV.", "A label such as Ca1 counts that element's sites, in the structure's order.", "The formation energy is relative to fcc Ca, fcc Ag and fcc Au."], "values": {"formation_energy_eV_per_atom": -0.64, "energy_above_hull_meV_per_atom": 35, "cohesive_energy_eV_per_atom": 3.3, "band_gap_eV": 0.0, "states_at_fermi_level_per_eV_per_atom": 0.72, "unenhanced_sommerfeld_coefficient_mJ_per_K2_per_mol_of_atoms": 1.7, "density_g_per_cm3": 7.19, "volume_Å3_per_atom": 23.95, "magnetic_order": "none", "formation_energy_with_spin_orbit_eV_per_atom": -0.646, "band_gap_with_spin_orbit_eV": 0.0, "states_at_fermi_level_with_spin_orbit_per_eV_per_atom": 0.66, "dimensions_of_bonding": 3, "is_polar": false, "nearest_neighbours_Å": {"Ca–Au": 3.1, "Ca–Ag": 3.2}, "neighbours": {"Ca1": "8 Au at 3.14 Å and 6 Ca (2 at 3.54 and 4 at 3.63 Å)", "Ca2": "4 Au at 3.10 Å, 4 Ag at 3.20 Å and 5 Ca (1 at 3.54 and 4 at 3.63 Å)", "Ag": "8 Ca at 3.20 Å, 4 Ag at 3.63 Å and 2 Au at 3.64 Å", "Au": "8 Ca (4 at 3.10 and 4 at 3.14 Å), 5 Au (1 at 3.62 and 4 at 3.63 Å) and 1 Ag at 3.64 Å"}, "lowest_mixture_of_other_formulas": [{"formula": "Ca2AgAu", "space_group": "Pmc2_1", "share_of_atoms": 0.667, "formation_energy_eV_per_atom": -0.586, "structure_is_from": "OQMD"}, {"formula": "CaAu", "space_group": "P2_1/m", "share_of_atoms": 0.333, "formation_energy_eV_per_atom": -0.853, "structure_is_by_analogy": true}], "energy_above_that_mixture_meV_per_atom": 35}, "structure": {"cell": {"a": 3.633, "c": 10.888}, "sites": [["Ca", "1a", 0, 0, 0], ["Ca", "2g", 0, 0, 0.3251], ["Ag", "1d", 0.5, 0.5, 0.5], ["Au", "2h", 0.5, 0.5, 0.1661]], "relaxed_in": "r²SCAN", "before_relaxation": {"source": "a calculated one from the Alexandria database", "space_group": "P4/mmm", "cell": {"a": 3.694, "c": 10.811}, "sites": [["Ca", "1a", 0, 0, 0], ["Ca", "2g", 0, 0, 0.3269], ["Ag", "1d", 0.5, 0.5, 0.5], ["Au", "2h", 0.5, 0.5, 0.1663]]}}, "notes_on_the_results": {"notes": ["Another structure of this formula, one from Alexandria in space group Cmmm, is level with the crystal, and has nearly the same volume.", "No lower state came from starting with parallel or opposed spins."]}, "run_times": {"relaxation_and_ground_state": ["The learned potential PET-MAD, first guess at the structure, which DFT may not use (6 atoms): 9 s on 4 vCPUs (AMD EPYC).", "r²SCAN single point, 12 runs: from 8 s (6 atoms, 256 k-points, light settings) to 29 s (12 atoms, 128 k-points, spin-polarised, light settings) on 4 vCPUs (Intel Xeon), summing to 3.9 min.", "r²SCAN relaxation (6 atoms, 256 k-points, 4 steps): 30 s on 4 vCPUs (Intel Xeon).", "r²SCAN relaxation (6 atoms, 588 k-points, 4 steps): 14 s on 16 vCPUs (Intel Xeon).", "r²SCAN single point with band energies (6 atoms, 324 k-points, bands at 156 k-points): 32 s on 4 vCPUs (Intel Xeon).", "r²SCAN single point with density of states (6 atoms, 128 k-points, 1,024-point k-mesh for the density of states): 26 s on 4 vCPUs (Intel Xeon).", "r²SCAN+SOC single point with density of states (6 atoms, 128 k-points, 1,024-point k-mesh for the density of states): 29 s on 16 vCPUs (Intel Xeon).", "Together these used 33 vCPU-minutes."]}}